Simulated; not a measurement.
{"formula": "TeO2", "space_group": "Pmc2_1", "property": "electric field gradients and quadrupole couplings", "method": {"name": "r²SCAN+rVV10", "program": "dft", "known_error": "In our tests on 74 crystals, 83 quadrupole couplings of various elements lay typically 10% from the measured ones, and within 25% four times in five, though small ones can be far off."}, "notes": ["The gradients are for atoms at rest. Vzz is the tensor's principal value of largest size. A coupling is the size of eQVzz/h, for the isotope's tabulated quadrupole moment Q (Stone, IAEA, INDC(NDS)-0833, 2021). A site's number counts its element's sites in the structure's order.", "Spin–orbit coupling is left out, which can move the gradients at and beside Te. In our tests it moved some heavy elements' by next to nothing, and Bi's in Bi₂Se₃ by over half.", "The remaining notes are on the crystal's structure and ground state.", "The gap in r²SCAN+rVV10 is typically 20 to 30% too narrow, by our tests."], "caution": "Some of these results are doubtful; see the notes after them.", "values": {"sites": {"Te1": {"Vzz_1e21_V_per_m2": -50.2, "asymmetry": 0.31}, "Te2": {"Vzz_1e21_V_per_m2": -50.1, "asymmetry": 0.31}, "O1": {"Vzz_1e21_V_per_m2": 9.41, "asymmetry": 0.35, "Vzz_axis": "towards a neighbouring Te", "isotope": "17O", "quadrupole_coupling_size_MHz": 5.82, "highest_NQR_line_MHz": 1.71}, "O2": {"Vzz_1e21_V_per_m2": 10.1, "asymmetry": 0.42, "Vzz_axis": "towards a neighbouring Te", "isotope": "17O", "quadrupole_coupling_size_MHz": 6.23, "highest_NQR_line_MHz": 1.81}, "O3": {"Vzz_1e21_V_per_m2": -11.4, "asymmetry": 0.93, "Vzz_axis": "at 88° to its shortest bond (to Te)", "isotope": "17O", "quadrupole_coupling_size_MHz": 7.07, "highest_NQR_line_MHz": 1.89}}}, "structure": {"cell": {"a": 5.342, "b": 4.349, "c": 7.773}, "sites": [["Te", "2a", 0, 0.1172, 0], ["Te", "2b", 0.5, 0.2818, 0.3622], ["O", "2a", 0, 0.2174, 0.2323], ["O", "2b", 0.5, 0.3068, 0.921], ["O", "4c", 0.2494, 0.2017, 0.5375]], "relaxed_in": "r²SCAN+rVV10", "starting_structure": "a calculated one from the Alexandria database"}, "ground_state": {"method": "r²SCAN+rVV10", "program": "dft", "energy_above_hull_meV_per_atom": 41, "magnetic_order": "none"}, "notes_on_the_results": {"notes": ["By Löwdin's projections, O1's p orbital along the axis of Vzz holds 1.49 electrons, and the two across it 1.78 each on average; O2's p orbital along the axis of Vzz holds 1.49 electrons, and the two across it 1.79 each on average; O3's p orbital along the axis of Vzz holds 1.86 electrons, and the two across it 1.57 each on average. These counts move charge from anions to cations, so they compare only between sites with like neighbours, and to about 0.03 electron. In our tests such counts followed large changes of a gradient, but not always those of about 10%.", "Where the asymmetry is near 1, Vzz's sign and axis say little.", "The remaining notes are on the crystal's structure and ground state.", "The crystal lies 41 meV per atom above another structure of this formula, a measured one (COD 1530871) in space group P4_32_12, whose strongest bonds, judged by their lengths, form a three-dimensional network."]}, "run_times": {"this_property": ["r²SCAN+rVV10 single point with electric field gradients (12 atoms, 224 k-points): 16 s on 4 vCPUs (AMD EPYC).", "r²SCAN+rVV10 single point (12 atoms, 224 k-points): 25 s on 4 vCPUs (AMD EPYC).", "Together these used 2.7 vCPU-minutes."]}}